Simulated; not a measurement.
{"formula": "PuSe2Br2", "space_group": "P-1", "property": "electric field gradients and quadrupole couplings", "method": {"name": "r²SCAN+rVV10", "program": "dft", "known_error": "In our tests on 74 crystals, none a known magnet or with a U, 83 quadrupole couplings lay typically 10% from the measured ones, but small ones can be far off, and in four salts with nearly degenerate d orbitals Fe's Mössbauer splittings were mostly 1.6 to 3 times too large."}, "notes": ["The gradients are for atoms at rest. Vzz is the tensor's principal value of largest size. A coupling is the size of eQVzz/h, for the isotope's tabulated quadrupole moment Q (Stone, IAEA, INDC(NDS)-0833, 2021). A site's number counts its element's sites in the structure's order.", "Spin–orbit coupling is left out, which can move the gradients at and beside Pu. In our tests it moved some heavy elements' by next to nothing, and Bi's in Bi₂Se₃ by over half.", "The gradients are those of the magnetic state, whose order, uneven filling of the orbitals or slight distortion can give a site a gradient or an asymmetry that the structure's symmetry forbids. Where it makes a site's atoms differ, the largest is given. An NQR line leaves out the hyperfine field of that order, which would split it.", "The remaining notes are on the crystal's structure and ground state.", "A partly filled 5f shell has several states in r²SCAN, and a calculation can end in one that is up to 0.1 eV per atom above the lowest, with another gap and another ranking of the magnetic orders.", "r²SCAN puts the filled 5f levels of plutonium too high and the empty ones too low, so the real gap may be much wider than r²SCAN's, as it was by 1.5 to 2 eV in our tests of three dioxides.", "r²SCAN+rVV10 can choose the wrong magnetic order, or give one to a crystal that really has none."], "caution": "Some of these results are doubtful; see the notes after them.", "structure": {"cell": {"a": 7.183, "b": 7.445, "c": 7.377, "alpha": 65.9, "beta": 68.05, "gamma": 61.13}, "sites": [["Pu", "2i", 0.1469, 0.201, 0.0018], ["Se", "2i", 0.0769, 0.595, 0.6701], ["Se", "2i", 0.2405, 0.4575, 0.1424], ["Br", "2i", 0.187, 0.969, 0.7506], ["Br", "2i", 0.4209, 0.824, 0.2502]], "relaxed_in": "r²SCAN+rVV10", "starting_structure": "a calculated one from the Open Quantum Materials Database"}, "values": {"sites": {"Pu": {"Vzz_1e21_V_per_m2": null}, "Se1": {"Vzz_1e21_V_per_m2": 45.5, "asymmetry": 0.28}, "Se2": {"Vzz_1e21_V_per_m2": 44.0, "asymmetry": 0.02}, "Br1": {"Vzz_1e21_V_per_m2": -8.25, "asymmetry": 0.99, "isotope": "79Br", "quadrupole_coupling_size_MHz": 61.6, "highest_NQR_line_MHz": 35.5}, "Br2": {"Vzz_1e21_V_per_m2": -10.2, "asymmetry": 0.67, "Vzz_axis": "at 87° to its shortest bond (to Pu)", "isotope": "79Br", "quadrupole_coupling_size_MHz": 76.0, "highest_NQR_line_MHz": 40.7}}}, "ground_state": {"method": "r²SCAN+rVV10", "program": "dft", "energy_above_hull_meV_per_atom": 44, "magnetic_order": "antiferromagnetic"}, "notes_on_the_results": {"notes": ["In 10²¹ V/m², Vzz comes out as −13.5 (asymmetry 0.91) at Pu. That isn't given as a value, since the f shell may be partly filled, and this calculation can't be relied on for which of its orbitals are filled.", "By Löwdin's projections, Br1's p orbital along the axis of Vzz holds 1.80 electrons, and the two across it 1.72 each on average; Br2's p orbital along the axis of Vzz holds 1.81 electrons, and the two across it 1.72 each on average. These counts move charge from anions to cations, so they compare only between sites with like neighbours, and to about 0.03 electron. In our tests an imbalance of under 0.2 electron followed the gradient poorly.", "Where the asymmetry is near 1, Vzz's sign and axis say little.", "The remaining notes are on the crystal's structure and ground state.", "The ground state's moments on plutonium are the spins alone, without the orbital moments that spin–orbit coupling brings. The real moments on plutonium, and their order, may be quite different, or they may vanish."]}, "run_times": {"this_property": ["r²SCAN+rVV10 single point with electric field gradients (20 atoms, 72 k-points, spin-polarised): 2.1 min on 16 vCPUs (Intel Xeon).", "r²SCAN+rVV10 single point (20 atoms, 72 k-points, spin-polarised): 2.6 min on 16 vCPUs (Intel Xeon).", "Together these used 75 vCPU-minutes."]}}